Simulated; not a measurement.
{"formula": "Ba2TbInS5", "space_group": "Cmc2_1", "property": "effective masses", "method": {"name": "r²SCAN+rVV10 without spin–orbit coupling or phonons, as the bare bands' conductivity masses, averaged over each edge's carriers at 300 K", "program": "Our DFT code and BoltzTraP2 26.3.1", "known_error": "We have no test with 4f electrons in the core, and in our tests against HSE06 with spin–orbit coupling, r²SCAN's mean masses were 8% off for the electrons of 12 semiconductors and 13% off for the holes of nine, which were mostly too light."}, "notes": ["A carrier's mass is the harmonic mean over directions.", "The distance to the next band is the least at one k-point, among the states within 0.1 eV of the edge.", "Spin–orbit coupling on its heavy atoms can change the masses markedly.", "Real 4f levels, which are left out, can lie within the gap, and then take the place of a band edge.", "The remaining notes are on the crystal's structure and ground state.", "Tb is calculated as trivalent, with its 4f electrons held in the core, so their moment and levels are left out. Its PAW file is pslibrary's, regenerated with an added f projector that was set by agreement with VASP.", "The gap in r²SCAN+rVV10 is usually too narrow, but the 4f levels that are left out, above all Pr's and Tb's, can really lie inside a wide gap, and make the real one narrower still."], "values": {"electron_mass_mₑ": 0.35, "electron_masses_by_direction_mₑ": {"along a": 0.22, "along c": 0.39, "along b": 0.66}, "electron_density_of_states_mass_mₑ": 0.36, "effective_density_of_conduction_states_at_300_K_per_cm3": 5.4e+18, "conduction_bottom_at": "Γ", "distance_to_the_next_conduction_band_eV": 0.3, "hole_mass_mₑ": 1.3, "hole_masses_by_direction_mₑ": {"along b": 0.61, "along c": 3.1, "along a": 3.2}, "hole_density_of_states_mass_mₑ": 1.6, "effective_density_of_valence_states_at_300_K_per_cm3": 5.1e+19, "valence_top_at": "Γ", "distance_to_the_next_valence_band_eV": 0.0}, "structure": {"cell": {"a": 4.125, "b": 18.002, "c": 12.876}, "sites": [["Ba", "4a", 0, 0.115, 0], ["Ba", "4a", 0, 0.1338, 0.3706], ["Tb", "4a", 0, 0.2122, 0.6649], ["In", "4a", 0, 0.4515, 0.2411], ["S", "4a", 0, 0.0504, 0.6324], ["S", "4a", 0, 0.2894, 0.0266], ["S", "4a", 0, 0.3157, 0.3096], ["S", "4a", 0, 0.3583, 0.6822], ["S", "4a", 0, 0.4945, 0.9116]], "relaxed_in": "r²SCAN+rVV10", "starting_structure": "a calculated one from the Alexandria database"}, "ground_state": {"method": "r²SCAN+rVV10", "program": "our DFT code", "energy_above_hull_meV_per_atom": 5, "magnetic_order_without_4f_moments": "none"}, "run_times": {"this_property": ["Our DFT code, r²SCAN+rVV10 single point with band energies, 6 runs (18 atoms, 20 k-points): from 17 s (bands at 59 k-points) to 2.4 min (bands at 320 k-points) on 16 vCPUs, summing to 6.2 min.", "BoltzTraP2, band interpolation and Boltzmann transport (18 atoms, 8 bands, 354 irreducible k-points): 10 s on 4 vCPUs (Intel Xeon).", "Together these used 99 vCPU-minutes."]}}